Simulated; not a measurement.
{"material": "amorphous La₀.₈Hf₀.₂O₁.₆ on GaN", "family": "amorphous insulators on GaN and silicon carbide", "design": {"channel": "GaN", "host": "La", "guest": "Hf", "share": 0.2, "nitrogen": 0}, "what": "one periodic stack of amorphous La₀.₈Hf₀.₂O₁.₆ and GaN(0001), with two interfaces", "formula": "Ga120Hf7La28H18N120O65", "method": "Quenched from the melt with the learned potential PET-MAD, and partly relaxed in r²SCAN with the channel's inner planes held. The barriers use this stack's line-up, HSE06 edges for the channel, and dielectric-dependent PBE0 edges for the vibrating glass. The channel is two mirrored halves, whose backs are capped with hydrogen and face each other across a gap.", "check_against_measurements": {"summary": "Barriers for holes were compared with 18 photoemission values from three groups, mostly of simple oxides on GaN. A change of insulator within one group's values was 0.63 eV off, against 1.03 eV for predicting no change, but among the metal oxides alone it was hardly better than predicting no change. Barriers for electrons failed the same check (1.6 eV off, no better than no change), and oxynitrides, the interface's own dipole and the other properties are unchecked.", "properties": {"barrier for holes": {"bar": "missed, with an error in a change of 0.63 eV, where 0.5 was allowed and predicting no change gives 1.03", "least_change_taken_as_resolved": "0.65 eV"}}, "failed": {"barrier for electrons": "an error in a change of 1.63 eV, against a bar of 0.50 and 1.60 for predicting no change"}}, "known_limit": "Against 12 measured cases on GaN and SiC, ten of this method's conduction edges were within about 0.8 eV, as often high as low. MgO's was about 3 eV too low, and that of an oxide of Al and Ti 1.5 eV too high. So a change in the barrier for electrons between insulators was no better than predicting none.", "caveats": ["By our own rule, a cell is partly crystallised if its cations' strongest Bragg peak is over half a perfect crystal's. Glassy ones have 0.15 to 0.4 of it, and some lie between.", "The hybrid's gaps of these glasses can miss those of real films by about 2 eV either way. Silica's is 9.9 eV against a measured 8.9 (Afanas'ev and Stesmans, 2000), and MgO's barriers on GaN are 2.3 eV for holes and 0.1 for electrons, against a measured 1.2 and 2.8 (Supardan and colleagues, 2019)."], "against_photoemission": "This very pair wasn't compared. In the check's La₂O₃ on GaN, the barrier for holes is 0.97 eV below one group's measured value. This design may miss by another amount.", "quench_ps": 13.8, "partly_crystallised": false, "strongest_bragg_peak_of_the_cations": 0.33, "barriers_ev": {"electrons": 1.76, "holes": 0.452}, "r2scan_gap_at_one_k_point_ev": 2.32, "largest_force_left_ev_angstrom": 0.532, "structure_from_learned_potential": {"lattice_angstrom": [[9.567, 5.524, 0.0], [-9.567, 5.524, 0.0], [0.0, 0.0, 46.339]], "sites_fractional": [["Ga", 0.998, 0.501, 0.6064], ["Ga", 0.1712, 0.8308, 0.6045], ["Ga", 0.997, 0.0021, 0.6056], ["Ga", 0.1671, 0.3316, 0.5953], ["Ga", 0.332, 0.6648, 0.6067], ["Ga", 0.3274, 0.1582, 0.606], ["Ga", 0.499, 0.4943, 0.6044], ["Ga", 0.6679, 0.8363, 0.6047], ["Ga", 0.4991, 0.9949, 0.603], ["Ga", 0.6636, 0.3308, 0.6053], ["Ga", 0.8362, 0.6705, 0.6085], ["Ga", 0.829, 0.164, 0.6062], ["N", 0.1654, 0.6615, 0.5913], ["N", 0.3339, 0.9982, 0.5905], ["N", 0.1649, 0.1636, 0.5904], ["N", 0.3339, 0.5005, 0.5909], ["N", 0.4978, 0.8269, 0.5907], ["N", 0.495, 0.3258, 0.5914], ["N", 0.6675, 0.6659, 0.5927], ["N", 0.8333, 0.0024, 0.5908], ["N", 0.6663, 0.1658, 0.5911], ["N", 0.831, 0.5005, 0.5926], ["N", 0.0031, 0.8362, 0.5929], ["N", 0.9977, 0.3313, 0.5922], ["Ga", 0.1668, 0.6659, 0.5495], ["Ga", 0.3334, 0.9998, 0.5489], ["Ga", 0.1666, 0.1635, 0.548], ["Ga", 0.3361, 0.5032, 0.5482], ["Ga", 0.4999, 0.8323, 0.5491], ["Ga", 0.4994, 0.3318, 0.5495], ["Ga", 0.668, 0.6671, 0.5501], ["Ga", 0.8333, 0.0004, 0.5491], ["Ga", 0.6666, 0.1668, 0.5492], ["Ga", 0.8328, 0.5007, 0.5502], ["Ga", 0.0, 0.833, 0.5502], ["Ga", 0.9968, 0.3332, 0.5487], ["N", 0.0, 0.5, 0.5356], ["N", 0.1667, 0.8333, 0.5356], ["N", 0.0, 0.0, 0.5356], ["N", 0.1667, 0.3333, 0.5356], ["N", 0.3333, 0.6667, 0.5356], ["N", 0.3333, 0.1667, 0.5356], ["N", 0.5, 0.5, 0.5356], ["N", 0.6667, 0.8333, 0.5356], ["N", 0.5, 0.0, 0.5356], ["N", 0.6667, 0.3333, 0.5356], ["N", 0.8333, 0.6667, 0.5356], ["N", 0.8333, 0.1667, 0.5356], ["Ga", 0.0, 0.5, 0.4934], ["Ga", 0.1667, 0.8333, 0.4934], ["Ga", 0.0, 0.0, 0.4934], ["Ga", 0.1667, 0.3333, 0.4934], ["Ga", 0.3333, 0.6667, 0.4934], ["Ga", 0.3333, 0.1667, 0.4934], ["Ga", 0.5, 0.5, 0.4934], ["Ga", 0.6667, 0.8333, 0.4934], ["Ga", 0.5, 0.0, 0.4934], ["Ga", 0.6667, 0.3333, 0.4934], ["Ga", 0.8333, 0.6667, 0.4934], ["Ga", 0.8333, 0.1667, 0.4934], ["N", 0.1667, 0.6667, 0.4796], ["N", 0.3333, 1.0, 0.4796], ["N", 0.1667, 0.1667, 0.4796], ["N", 0.3333, 0.5, 0.4796], ["N", 0.5, 0.8333, 0.4796], ["N", 0.5, 0.3333, 0.4796], ["N", 0.6667, 0.6667, 0.4796], ["N", 0.8333, 1.0, 0.4796], ["N", 0.6667, 0.1667, 0.4796], ["N", 0.8333, 0.5, 0.4796], ["N", 0.0, 0.8333, 0.4796], ["N", 1.0, 0.3333, 0.4796], ["Ga", 0.1667, 0.6667, 0.4373], ["Ga", 0.3333, 1.0, 0.4373], ["Ga", 0.1667, 0.1667, 0.4373], ["Ga", 0.3333, 0.5, 0.4373], ["Ga", 0.5, 0.8333, 0.4373], ["Ga", 0.5, 0.3333, 0.4373], ["Ga", 0.6667, 0.6667, 0.4373], ["Ga", 0.8333, 1.0, 0.4373], ["Ga", 0.6667, 0.1667, 0.4373], ["Ga", 0.8333, 0.5, 0.4373], ["Ga", 0.0, 0.8333, 0.4373], ["Ga", 1.0, 0.3333, 0.4373], ["N", 0.0, 0.5, 0.4235], ["N", 0.1667, 0.8333, 0.4235], ["N", 0.0, 0.0, 0.4235], ["N", 0.1667, 0.3333, 0.4235], ["N", 0.3333, 0.6667, 0.4235], ["N", 0.3333, 0.1667, 0.4235], ["N", 0.5, 0.5, 0.4235], ["N", 0.6667, 0.8333, 0.4235], ["N", 0.5, 0.0, 0.4235], ["N", 0.6667, 0.3333, 0.4235], ["N", 0.8333, 0.6667, 0.4235], ["N", 0.8333, 0.1667, 0.4235], ["Ga", 0.0, 0.5, 0.3813], ["Ga", 0.1667, 0.8333, 0.3813], ["Ga", 0.0, 0.0, 0.3813], ["Ga", 0.1667, 0.3333, 0.3813], ["Ga", 0.3333, 0.6667, 0.3813], ["Ga", 0.3333, 0.1667, 0.3813], ["Ga", 0.5, 0.5, 0.3813], ["Ga", 0.6667, 0.8333, 0.3813], ["Ga", 0.5, 0.0, 0.3813], ["Ga", 0.6667, 0.3333, 0.3813], ["Ga", 0.8333, 0.6667, 0.3813], ["Ga", 0.8333, 0.1667, 0.3813], ["N", 0.1667, 0.6667, 0.3675], ["N", 0.3333, 1.0, 0.3675], ["N", 0.1667, 0.1667, 0.3675], ["N", 0.3333, 0.5, 0.3675], ["N", 0.5, 0.8333, 0.3675], ["N", 0.5, 0.3333, 0.3675], ["N", 0.6667, 0.6667, 0.3675], ["N", 0.8333, 1.0, 0.3675], ["N", 0.6667, 0.1667, 0.3675], ["N", 0.8333, 0.5, 0.3675], ["N", 0.0, 0.8333, 0.3675], ["N", 1.0, 0.3333, 0.3675], ["H", 0.3333, 1.0, 0.3455], ["H", 0.1667, 0.1667, 0.3455], ["H", 0.3333, 0.5, 0.3455], ["H", 0.5, 0.8333, 0.3455], ["H", 0.6667, 0.6667, 0.3455], ["H", 0.6667, 0.1667, 0.3455], ["H", 0.8333, 0.5, 0.3455], ["H", 0.0, 0.8333, 0.3455], ["H", 1.0, 0.3333, 0.3455], ["Ga", 0.0075, 0.5045, 0.9984], ["Ga", 0.1617, 0.8373, 0.999], ["Ga", 0.005, 0.0124, 0.0012], ["Ga", 0.1654, 0.3348, 0.001], ["Ga", 0.3423, 0.6698, 0.0005], ["Ga", 0.3367, 0.1793, 0.999], ["Ga", 0.4994, 0.4945, 0.0089], ["Ga", 0.6717, 0.8356, 0.9981], ["Ga", 0.4988, 0.0001, 0.9982], ["Ga", 0.6711, 0.3339, 0.9985], ["Ga", 0.8347, 0.6659, 0.0094], ["Ga", 0.8355, 0.1703, 0.9988], ["N", 0.1726, 0.6728, 0.0128], ["N", 0.332, 0.0054, 0.0119], ["N", 0.1713, 0.1728, 0.0153], ["N", 0.3351, 0.4998, 0.015], ["N", 0.5074, 0.838, 0.0136], ["N", 0.5096, 0.3343, 0.0157], ["N", 0.666, 0.6666, 0.0143], ["N", 0.8337, 0.0033, 0.0136], ["N", 0.6667, 0.1662, 0.0128], ["N", 0.8373, 0.5003, 0.014], ["N", 0.9974, 0.8388, 0.0145], ["N", 0.9994, 0.3361, 0.0142], ["Ga", 0.1671, 0.6673, 0.0553], ["Ga", 0.3339, 0.001, 0.0549], ["Ga", 0.1679, 0.1678, 0.0566], ["Ga", 0.331, 0.4998, 0.0574], ["Ga", 0.5013, 0.8349, 0.0556], ["Ga", 0.5011, 0.3307, 0.0575], ["Ga", 0.6663, 0.6688, 0.058], ["Ga", 0.8332, 0.0011, 0.0557], ["Ga", 0.6667, 0.1656, 0.0552], ["Ga", 0.8337, 0.4966, 0.0568], ["Ga", 0.0028, 0.8368, 0.0573], ["Ga", 0.9991, 0.3331, 0.0559], ["N", 0.0, 0.5, 0.0699], ["N", 0.1667, 0.8333, 0.0699], ["N", 0.0, 0.0, 0.0699], ["N", 0.1667, 0.3333, 0.0699], ["N", 0.3333, 0.6667, 0.0699], ["N", 0.3333, 0.1667, 0.0699], ["N", 0.5, 0.5, 0.0699], ["N", 0.6667, 0.8333, 0.0699], ["N", 0.5, 0.0, 0.0699], ["N", 0.6667, 0.3333, 0.0699], ["N", 0.8333, 0.6667, 0.0699], ["N", 0.8333, 0.1667, 0.0699], ["Ga", 0.0, 0.5, 0.1121], ["Ga", 0.1667, 0.8333, 0.1121], ["Ga", 0.0, 0.0, 0.1121], ["Ga", 0.1667, 0.3333, 0.1121], ["Ga", 0.3333, 0.6667, 0.1121], ["Ga", 0.3333, 0.1667, 0.1121], ["Ga", 0.5, 0.5, 0.1121], ["Ga", 0.6667, 0.8333, 0.1121], ["Ga", 0.5, 0.0, 0.1121], ["Ga", 0.6667, 0.3333, 0.1121], ["Ga", 0.8333, 0.6667, 0.1121], ["Ga", 0.8333, 0.1667, 0.1121], ["N", 0.1667, 0.6667, 0.1259], ["N", 0.3333, 1.0, 0.1259], ["N", 0.1667, 0.1667, 0.1259], ["N", 0.3333, 0.5, 0.1259], ["N", 0.5, 0.8333, 0.1259], ["N", 0.5, 0.3333, 0.1259], ["N", 0.6667, 0.6667, 0.1259], ["N", 0.8333, 1.0, 0.1259], ["N", 0.6667, 0.1667, 0.1259], ["N", 0.8333, 0.5, 0.1259], ["N", 0.0, 0.8333, 0.1259], ["N", 1.0, 0.3333, 0.1259], ["Ga", 0.1667, 0.6667, 0.1681], ["Ga", 0.3333, 1.0, 0.1681], ["Ga", 0.1667, 0.1667, 0.1681], ["Ga", 0.3333, 0.5, 0.1681], ["Ga", 0.5, 0.8333, 0.1681], ["Ga", 0.5, 0.3333, 0.1681], ["Ga", 0.6667, 0.6667, 0.1681], ["Ga", 0.8333, 1.0, 0.1681], ["Ga", 0.6667, 0.1667, 0.1681], ["Ga", 0.8333, 0.5, 0.1681], ["Ga", 0.0, 0.8333, 0.1681], ["Ga", 1.0, 0.3333, 0.1681], ["N", 0.0, 0.5, 0.182], ["N", 0.1667, 0.8333, 0.182], ["N", 0.0, 0.0, 0.182], ["N", 0.1667, 0.3333, 0.182], ["N", 0.3333, 0.6667, 0.182], ["N", 0.3333, 0.1667, 0.182], ["N", 0.5, 0.5, 0.182], ["N", 0.6667, 0.8333, 0.182], ["N", 0.5, 0.0, 0.182], ["N", 0.6667, 0.3333, 0.182], ["N", 0.8333, 0.6667, 0.182], ["N", 0.8333, 0.1667, 0.182], ["Ga", 0.0, 0.5, 0.2242], ["Ga", 0.1667, 0.8333, 0.2242], ["Ga", 0.0, 0.0, 0.2242], ["Ga", 0.1667, 0.3333, 0.2242], ["Ga", 0.3333, 0.6667, 0.2242], ["Ga", 0.3333, 0.1667, 0.2242], ["Ga", 0.5, 0.5, 0.2242], ["Ga", 0.6667, 0.8333, 0.2242], ["Ga", 0.5, 0.0, 0.2242], ["Ga", 0.6667, 0.3333, 0.2242], ["Ga", 0.8333, 0.6667, 0.2242], ["Ga", 0.8333, 0.1667, 0.2242], ["N", 0.1667, 0.6667, 0.238], ["N", 0.3333, 1.0, 0.238], ["N", 0.1667, 0.1667, 0.238], ["N", 0.3333, 0.5, 0.238], ["N", 0.5, 0.8333, 0.238], ["N", 0.5, 0.3333, 0.238], ["N", 0.6667, 0.6667, 0.238], ["N", 0.8333, 1.0, 0.238], ["N", 0.6667, 0.1667, 0.238], ["N", 0.8333, 0.5, 0.238], ["N", 0.0, 0.8333, 0.238], ["N", 1.0, 0.3333, 0.238], ["H", 0.3333, 1.0, 0.26], ["H", 0.1667, 0.1667, 0.26], ["H", 0.3333, 0.5, 0.26], ["H", 0.5, 0.8333, 0.26], ["H", 0.6667, 0.6667, 0.26], ["H", 0.6667, 0.1667, 0.26], ["H", 0.8333, 0.5, 0.26], ["H", 0.0, 0.8333, 0.26], ["H", 1.0, 0.3333, 0.26], ["O", 0.3325, 0.9736, 0.9063], ["O", 0.6508, 0.6685, 0.8466], ["La", 0.6059, 0.886, 0.7373], ["O", 0.9846, 0.3166, 0.9089], ["La", 0.6669, 0.9802, 0.9292], ["O", 0.9479, 0.567, 0.8453], ["O", 0.6203, 0.9181, 0.879], ["O", 0.4676, 0.7096, 0.8106], ["O", 0.9865, 0.1787, 0.6968], ["O", 0.6516, 0.3137, 0.6454], ["O", 0.2288, 0.4613, 0.8494], ["O", 0.8134, 0.6517, 0.7891], ["O", 0.2003, 0.8258, 0.6436], ["O", 0.9928, 0.0273, 0.645], ["La", 0.5786, 0.6677, 0.6725], ["O", 0.4998, 0.4765, 0.7957], ["O", 0.6992, 0.0429, 0.6963], ["O", 0.6374, 0.7148, 0.7587], ["Hf", 0.8385, 0.0087, 0.6726], ["O", 0.1399, 0.0063, 0.7196], ["Hf", 0.6364, 0.1433, 0.669], ["O", 0.2835, 0.1273, 0.6444], ["O", 0.7061, 0.8236, 0.9595], ["La", 0.4412, 0.2952, 0.6748], ["O", 0.2041, 0.7884, 0.7008], ["O", 0.9207, 0.0678, 0.7567], ["La", 0.1044, 0.3766, 0.6693], ["O", 0.9941, 0.4825, 0.6456], ["O", 0.6255, 0.5091, 0.6985], ["O", 0.3811, 0.8245, 0.7554], ["La", 0.9093, 0.825, 0.9382], ["Hf", 0.6459, 0.6852, 0.8026], ["O", 0.6826, 0.3308, 0.9591], ["O", 0.3703, 0.664, 0.962], ["La", 0.8301, 0.234, 0.733], ["O", 0.4787, 0.4713, 0.6432], ["Hf", 0.0327, 0.1917, 0.9343], ["O", 0.8185, 0.9036, 0.8053], ["O", 0.3901, 0.2396, 0.7511], ["O", 0.2051, 0.2538, 0.9104], ["La", 0.2656, 0.4737, 0.7995], ["La", 0.2168, 0.6223, 0.7326], ["O", 0.4381, 0.7472, 0.7003], ["La", 0.3661, 0.4703, 0.9342], ["La", 0.8892, 0.492, 0.8024], ["O", 0.2883, 0.3583, 0.6952], ["La", 0.0821, 0.5256, 0.8766], ["O", 0.5047, 0.978, 0.6424], ["O", 0.8337, 0.739, 0.895], ["O", 0.1734, 0.9103, 0.7791], ["O", 0.1162, 0.8213, 0.9604], ["La", 0.2742, 0.7774, 0.9371], ["O", 0.0241, 0.0394, 0.9621], ["Hf", 0.9204, 0.1279, 0.7994], ["O", 0.124, 0.2211, 0.8029], ["La", 0.9551, 0.8636, 0.7649], ["O", 0.8904, 0.0112, 0.9121], ["La", 0.3076, 0.8178, 0.8019], ["La", 0.8443, 0.5104, 0.6774], ["O", 0.346, 0.2059, 0.8495], ["O", 0.6778, 0.1965, 0.9064], ["O", 0.3366, 0.66, 0.6466], ["O", 0.0636, 0.987, 0.8583], ["O", 0.8878, 0.2794, 0.7855], ["O", 0.2639, 0.7478, 0.8523], ["O", 0.8558, 0.6854, 0.648], ["La", 0.6695, 0.1377, 0.8565], ["O", 0.819, 0.1668, 0.6465], ["O", 0.6757, 0.3359, 0.8319], ["O", 0.1389, 0.5889, 0.7838], ["O", 0.9965, 0.5033, 0.9595], ["O", 0.8861, 0.5046, 0.9047], ["La", 0.4425, 0.6951, 0.8627], ["O", 0.3022, 0.6177, 0.9046], ["La", 0.1572, 0.2125, 0.7344], ["La", 0.474, 0.2047, 0.9279], ["O", 0.2892, 0.4627, 0.7501], ["O", 0.7903, 0.8512, 0.6987], ["O", 0.4567, 0.0364, 0.8287], ["O", 0.4387, 0.0465, 0.6886], ["La", 0.1554, 0.226, 0.8611], ["O", 0.0166, 0.4496, 0.7067], ["O", 0.8769, 0.1367, 0.8424], ["O", 0.6909, 0.8616, 0.6439], ["O", 0.5311, 0.4292, 0.908], ["La", 0.5112, 0.4808, 0.7425], ["O", 0.3752, 0.2666, 0.9638], ["O", 0.4846, 0.9841, 0.9583], ["O", 0.8459, 0.1774, 0.9579], ["Hf", 0.3522, 0.8283, 0.6701], ["La", 0.7214, 0.5211, 0.8753], ["La", 0.358, 0.0177, 0.7371], ["O", 0.1614, 0.3473, 0.962], ["La", 0.2525, 0.9577, 0.8622], ["O", 0.6118, 0.0923, 0.7511], ["La", 0.0994, 0.9218, 0.6718], ["La", 0.8313, 0.9005, 0.8628], ["O", 0.7091, 0.2943, 0.6997], ["La", 0.4636, 0.2442, 0.8091], ["Hf", 0.851, 0.3592, 0.9335]]}, "structure_after_r2scan": {"lattice_angstrom": [[9.567, 5.524, 0.0], [-9.567, 5.524, 0.0], [0.0, 0.0, 46.339]], "sites_fractional": [["Ga", 0.9964, 0.4992, 0.6066], ["Ga", 0.1697, 0.8299, 0.6044], ["Ga", 0.9965, 0.0021, 0.6056], ["Ga", 0.1661, 0.33, 0.5961], ["Ga", 0.3307, 0.6636, 0.6071], ["Ga", 0.3278, 0.1576, 0.6056], ["Ga", 0.4976, 0.4923, 0.6049], ["Ga", 0.6678, 0.8341, 0.6069], ["Ga", 0.4973, 0.9921, 0.6034], ["Ga", 0.6607, 0.3267, 0.6058], ["Ga", 0.835, 0.6681, 0.6082], ["Ga", 0.8274, 0.1616, 0.6068], ["N", 0.1642, 0.6602, 0.5913], ["N", 0.3335, 0.9966, 0.5903], ["N", 0.1644, 0.1627, 0.5902], ["N", 0.3328, 0.4991, 0.5911], ["N", 0.4984, 0.8249, 0.5913], ["N", 0.4948, 0.3255, 0.5913], ["N", 0.666, 0.6646, 0.593], ["N", 0.8306, 0.9994, 0.5913], ["N", 0.6648, 0.163, 0.5913], ["N", 0.8288, 0.4973, 0.5926], ["N", 0.0018, 0.8356, 0.5927], ["N", 0.9962, 0.3292, 0.5923], ["Ga", 0.1667, 0.6658, 0.5497], ["Ga", 0.3335, 0.9997, 0.5491], ["Ga", 0.1665, 0.1636, 0.5482], ["Ga", 0.3359, 0.503, 0.5487], ["Ga", 0.5003, 0.832, 0.5497], ["Ga", 0.4996, 0.3321, 0.5496], ["Ga", 0.6677, 0.6674, 0.5506], ["Ga", 0.8325, 0.9998, 0.5497], ["Ga", 0.6664, 0.1665, 0.5496], ["Ga", 0.8323, 0.5002, 0.5504], ["Ga", 0.9998, 0.8331, 0.5503], ["Ga", 0.9967, 0.3328, 0.5491], ["N", 0.0, 0.5, 0.5356], ["N", 0.1667, 0.8333, 0.5356], ["N", 0.0, 0.0, 0.5356], ["N", 0.1667, 0.3333, 0.5356], ["N", 0.3333, 0.6667, 0.5356], ["N", 0.3333, 0.1667, 0.5356], ["N", 0.5, 0.5, 0.5356], ["N", 0.6667, 0.8333, 0.5356], ["N", 0.5, 0.0, 0.5356], ["N", 0.6667, 0.3333, 0.5356], ["N", 0.8333, 0.6667, 0.5356], ["N", 0.8333, 0.1667, 0.5356], ["Ga", 0.0, 0.5, 0.4934], ["Ga", 0.1667, 0.8333, 0.4934], ["Ga", 0.0, 0.0, 0.4934], ["Ga", 0.1667, 0.3333, 0.4934], ["Ga", 0.3333, 0.6667, 0.4934], ["Ga", 0.3333, 0.1667, 0.4934], ["Ga", 0.5, 0.5, 0.4934], ["Ga", 0.6667, 0.8333, 0.4934], ["Ga", 0.5, 0.0, 0.4934], ["Ga", 0.6667, 0.3333, 0.4934], ["Ga", 0.8333, 0.6667, 0.4934], ["Ga", 0.8333, 0.1667, 0.4934], ["N", 0.1667, 0.6667, 0.4796], ["N", 0.3333, 1.0, 0.4796], ["N", 0.1667, 0.1667, 0.4796], ["N", 0.3333, 0.5, 0.4796], ["N", 0.5, 0.8333, 0.4796], ["N", 0.5, 0.3333, 0.4796], ["N", 0.6667, 0.6667, 0.4796], ["N", 0.8333, 1.0, 0.4796], ["N", 0.6667, 0.1667, 0.4796], ["N", 0.8333, 0.5, 0.4796], ["N", 0.0, 0.8333, 0.4796], ["N", 1.0, 0.3333, 0.4796], ["Ga", 0.1667, 0.6667, 0.4373], ["Ga", 0.3333, 1.0, 0.4373], ["Ga", 0.1667, 0.1667, 0.4373], ["Ga", 0.3333, 0.5, 0.4373], ["Ga", 0.5, 0.8333, 0.4373], ["Ga", 0.5, 0.3333, 0.4373], ["Ga", 0.6667, 0.6667, 0.4373], ["Ga", 0.8333, 1.0, 0.4373], ["Ga", 0.6667, 0.1667, 0.4373], ["Ga", 0.8333, 0.5, 0.4373], ["Ga", 0.0, 0.8333, 0.4373], ["Ga", 1.0, 0.3333, 0.4373], ["N", 0.0, 0.5, 0.4235], ["N", 0.1667, 0.8333, 0.4235], ["N", 0.0, 0.0, 0.4235], ["N", 0.1667, 0.3333, 0.4235], ["N", 0.3333, 0.6667, 0.4235], ["N", 0.3333, 0.1667, 0.4235], ["N", 0.5, 0.5, 0.4235], ["N", 0.6667, 0.8333, 0.4235], ["N", 0.5, 0.0, 0.4235], ["N", 0.6667, 0.3333, 0.4235], ["N", 0.8333, 0.6667, 0.4235], ["N", 0.8333, 0.1667, 0.4235], ["Ga", 0.0, 0.5, 0.3813], ["Ga", 0.1667, 0.8333, 0.3813], ["Ga", 0.0, 0.0, 0.3813], ["Ga", 0.1667, 0.3333, 0.3813], ["Ga", 0.3333, 0.6667, 0.3813], ["Ga", 0.3333, 0.1667, 0.3813], ["Ga", 0.5, 0.5, 0.3813], ["Ga", 0.6667, 0.8333, 0.3813], ["Ga", 0.5, 0.0, 0.3813], ["Ga", 0.6667, 0.3333, 0.3813], ["Ga", 0.8333, 0.6667, 0.3813], ["Ga", 0.8333, 0.1667, 0.3813], ["N", 0.1667, 0.6667, 0.3675], ["N", 0.3333, 1.0, 0.3675], ["N", 0.1667, 0.1667, 0.3675], ["N", 0.3333, 0.5, 0.3675], ["N", 0.5, 0.8333, 0.3675], ["N", 0.5, 0.3333, 0.3675], ["N", 0.6667, 0.6667, 0.3675], ["N", 0.8333, 1.0, 0.3675], ["N", 0.6667, 0.1667, 0.3675], ["N", 0.8333, 0.5, 0.3675], ["N", 0.0, 0.8333, 0.3675], ["N", 1.0, 0.3333, 0.3675], ["H", 0.3333, 1.0, 0.3455], ["H", 0.1667, 0.1667, 0.3455], ["H", 0.3333, 0.5, 0.3455], ["H", 0.5, 0.8333, 0.3455], ["H", 0.6667, 0.6667, 0.3455], ["H", 0.6667, 0.1667, 0.3455], ["H", 0.8333, 0.5, 0.3455], ["H", 0.0, 0.8333, 0.3455], ["H", 1.0, 0.3333, 0.3455], ["Ga", 0.0058, 0.5043, 0.9985], ["Ga", 0.1573, 0.8362, 0.9988], ["Ga", 0.0035, 0.0119, 0.0005], ["Ga", 0.1652, 0.3379, 0.0005], ["Ga", 0.3409, 0.6687, 0.0], ["Ga", 0.3399, 0.1874, 0.0014], ["Ga", 0.4884, 0.4773, 0.001], ["Ga", 0.668, 0.8332, 0.9976], ["Ga", 0.4978, 0.0011, 0.9985], ["Ga", 0.6717, 0.3338, 1.0], ["Ga", 0.8311, 0.6645, 0.0085], ["Ga", 0.834, 0.1699, 0.9987], ["N", 0.1716, 0.6736, 0.0128], ["N", 0.3293, 0.0069, 0.0116], ["N", 0.1695, 0.1738, 0.0149], ["N", 0.3351, 0.4999, 0.0146], ["N", 0.5055, 0.838, 0.0135], ["N", 0.5123, 0.3326, 0.0176], ["N", 0.6581, 0.6581, 0.0121], ["N", 0.8322, 0.002, 0.0134], ["N", 0.6666, 0.1651, 0.0133], ["N", 0.8377, 0.5013, 0.0145], ["N", 0.9943, 0.8383, 0.0146], ["N", 0.9977, 0.3355, 0.0142], ["Ga", 0.1674, 0.6673, 0.0551], ["Ga", 0.3335, 0.0015, 0.0548], ["Ga", 0.1672, 0.1681, 0.0565], ["Ga", 0.3329, 0.4999, 0.0562], ["Ga", 0.501, 0.8345, 0.0553], ["Ga", 0.5018, 0.3332, 0.0578], ["Ga", 0.6628, 0.6658, 0.0561], ["Ga", 0.8327, 0.0009, 0.0553], ["Ga", 0.6667, 0.1659, 0.0553], ["Ga", 0.8338, 0.4974, 0.0568], ["Ga", 0.0017, 0.8362, 0.057], ["Ga", 0.9992, 0.3331, 0.0557], ["N", 0.0, 0.5, 0.0699], ["N", 0.1667, 0.8333, 0.0699], ["N", 0.0, 0.0, 0.0699], ["N", 0.1667, 0.3333, 0.0699], ["N", 0.3333, 0.6667, 0.0699], ["N", 0.3333, 0.1667, 0.0699], ["N", 0.5, 0.5, 0.0699], ["N", 0.6667, 0.8333, 0.0699], ["N", 0.5, 0.0, 0.0699], ["N", 0.6667, 0.3333, 0.0699], ["N", 0.8333, 0.6667, 0.0699], ["N", 0.8333, 0.1667, 0.0699], ["Ga", 0.0, 0.5, 0.1121], ["Ga", 0.1667, 0.8333, 0.1121], ["Ga", 0.0, 0.0, 0.1121], ["Ga", 0.1667, 0.3333, 0.1121], ["Ga", 0.3333, 0.6667, 0.1121], ["Ga", 0.3333, 0.1667, 0.1121], ["Ga", 0.5, 0.5, 0.1121], ["Ga", 0.6667, 0.8333, 0.1121], ["Ga", 0.5, 0.0, 0.1121], ["Ga", 0.6667, 0.3333, 0.1121], ["Ga", 0.8333, 0.6667, 0.1121], ["Ga", 0.8333, 0.1667, 0.1121], ["N", 0.1667, 0.6667, 0.1259], ["N", 0.3333, 1.0, 0.1259], ["N", 0.1667, 0.1667, 0.1259], ["N", 0.3333, 0.5, 0.1259], ["N", 0.5, 0.8333, 0.1259], ["N", 0.5, 0.3333, 0.1259], ["N", 0.6667, 0.6667, 0.1259], ["N", 0.8333, 1.0, 0.1259], ["N", 0.6667, 0.1667, 0.1259], ["N", 0.8333, 0.5, 0.1259], ["N", 0.0, 0.8333, 0.1259], ["N", 1.0, 0.3333, 0.1259], ["Ga", 0.1667, 0.6667, 0.1681], ["Ga", 0.3333, 1.0, 0.1681], ["Ga", 0.1667, 0.1667, 0.1681], ["Ga", 0.3333, 0.5, 0.1681], ["Ga", 0.5, 0.8333, 0.1681], ["Ga", 0.5, 0.3333, 0.1681], ["Ga", 0.6667, 0.6667, 0.1681], ["Ga", 0.8333, 1.0, 0.1681], ["Ga", 0.6667, 0.1667, 0.1681], ["Ga", 0.8333, 0.5, 0.1681], ["Ga", 0.0, 0.8333, 0.1681], ["Ga", 1.0, 0.3333, 0.1681], ["N", 0.0, 0.5, 0.182], ["N", 0.1667, 0.8333, 0.182], ["N", 0.0, 0.0, 0.182], ["N", 0.1667, 0.3333, 0.182], ["N", 0.3333, 0.6667, 0.182], ["N", 0.3333, 0.1667, 0.182], ["N", 0.5, 0.5, 0.182], ["N", 0.6667, 0.8333, 0.182], ["N", 0.5, 0.0, 0.182], ["N", 0.6667, 0.3333, 0.182], ["N", 0.8333, 0.6667, 0.182], ["N", 0.8333, 0.1667, 0.182], ["Ga", 0.0, 0.5, 0.2242], ["Ga", 0.1667, 0.8333, 0.2242], ["Ga", 0.0, 0.0, 0.2242], ["Ga", 0.1667, 0.3333, 0.2242], ["Ga", 0.3333, 0.6667, 0.2242], ["Ga", 0.3333, 0.1667, 0.2242], ["Ga", 0.5, 0.5, 0.2242], ["Ga", 0.6667, 0.8333, 0.2242], ["Ga", 0.5, 0.0, 0.2242], ["Ga", 0.6667, 0.3333, 0.2242], ["Ga", 0.8333, 0.6667, 0.2242], ["Ga", 0.8333, 0.1667, 0.2242], ["N", 0.1667, 0.6667, 0.238], ["N", 0.3333, 1.0, 0.238], ["N", 0.1667, 0.1667, 0.238], ["N", 0.3333, 0.5, 0.238], ["N", 0.5, 0.8333, 0.238], ["N", 0.5, 0.3333, 0.238], ["N", 0.6667, 0.6667, 0.238], ["N", 0.8333, 1.0, 0.238], ["N", 0.6667, 0.1667, 0.238], ["N", 0.8333, 0.5, 0.238], ["N", 0.0, 0.8333, 0.238], ["N", 1.0, 0.3333, 0.238], ["H", 0.3333, 1.0, 0.26], ["H", 0.1667, 0.1667, 0.26], ["H", 0.3333, 0.5, 0.26], ["H", 0.5, 0.8333, 0.26], ["H", 0.6667, 0.6667, 0.26], ["H", 0.6667, 0.1667, 0.26], ["H", 0.8333, 0.5, 0.26], ["H", 0.0, 0.8333, 0.26], ["H", 1.0, 0.3333, 0.26], ["O", 0.3303, 0.9952, 0.9087], ["O", 0.6222, 0.668, 0.8459], ["La", 0.5673, 0.8872, 0.74], ["O", 0.9765, 0.3249, 0.9089], ["La", 0.6585, 0.9882, 0.9283], ["O", 0.9159, 0.5631, 0.8454], ["O", 0.6011, 0.9245, 0.8788], ["O", 0.4413, 0.7155, 0.8089], ["O", 0.9828, 0.1906, 0.6968], ["O", 0.6401, 0.3003, 0.6454], ["O", 0.2024, 0.4705, 0.8495], ["O", 0.776, 0.6419, 0.7876], ["O", 0.1959, 0.8229, 0.643], ["O", 0.9906, 0.0317, 0.6445], ["La", 0.5496, 0.6529, 0.6736], ["O", 0.465, 0.4818, 0.7946], ["O", 0.6924, 0.0254, 0.6973], ["O", 0.621, 0.7213, 0.7567], ["Hf", 0.8447, 0.009, 0.6743], ["O", 0.1921, 0.0676, 0.709], ["Hf", 0.63, 0.1303, 0.6692], ["O", 0.2852, 0.128, 0.6436], ["O", 0.7003, 0.8303, 0.9588], ["La", 0.4217, 0.2791, 0.6769], ["O", 0.182, 0.7862, 0.6999], ["O", 0.8985, 0.0681, 0.7561], ["La", 0.1086, 0.3966, 0.6719], ["O", 0.9873, 0.4776, 0.6455], ["O", 0.6149, 0.5089, 0.6996], ["O", 0.3483, 0.8301, 0.7577], ["La", 0.8968, 0.8287, 0.9368], ["Hf", 0.6143, 0.686, 0.8023], ["O", 0.6776, 0.3357, 0.9606], ["O", 0.3658, 0.6694, 0.9614], ["La", 0.8192, 0.2335, 0.733], ["O", 0.4724, 0.468, 0.6436], ["Hf", 0.022, 0.1953, 0.9344], ["O", 0.7859, 0.9013, 0.8044], ["O", 0.3765, 0.2476, 0.7547], ["O", 0.1933, 0.2535, 0.9106], ["La", 0.234, 0.4755, 0.7993], ["La", 0.1836, 0.6266, 0.7343], ["O", 0.4089, 0.7333, 0.7024], ["La", 0.35, 0.4793, 0.9315], ["La", 0.8554, 0.4865, 0.802], ["O", 0.3009, 0.3829, 0.6969], ["La", 0.0635, 0.5413, 0.8763], ["O", 0.4968, 0.9683, 0.6424], ["O", 0.8089, 0.741, 0.8946], ["O", 0.1288, 0.9089, 0.7714], ["O", 0.107, 0.8198, 0.9606], ["La", 0.2735, 0.7914, 0.9369], ["O", 0.0219, 0.0441, 0.9617], ["Hf", 0.8981, 0.1259, 0.799], ["O", 0.1009, 0.2237, 0.8037], ["La", 0.8968, 0.8452, 0.7594], ["O", 0.8794, 0.0183, 0.9115], ["La", 0.2507, 0.822, 0.8019], ["La", 0.8243, 0.4994, 0.6772], ["O", 0.3187, 0.2197, 0.85], ["O", 0.6648, 0.2106, 0.9061], ["O", 0.3316, 0.6549, 0.647], ["O", 0.043, 0.9922, 0.8586], ["O", 0.8671, 0.2786, 0.7854], ["O", 0.2332, 0.7626, 0.8532], ["O", 0.8554, 0.6798, 0.6473], ["La", 0.6449, 0.1408, 0.8552], ["O", 0.8097, 0.1559, 0.6467], ["O", 0.6495, 0.3376, 0.832], ["O", 0.1032, 0.5924, 0.7847], ["O", 0.9887, 0.5032, 0.9601], ["O", 0.8731, 0.517, 0.9063], ["La", 0.4183, 0.7093, 0.8603], ["O", 0.2921, 0.6334, 0.9038], ["La", 0.1411, 0.2077, 0.7351], ["La", 0.4718, 0.2211, 0.93], ["O", 0.2458, 0.455, 0.7497], ["O", 0.8671, 0.8772, 0.7], ["O", 0.4238, 0.0415, 0.8278], ["O", 0.4356, 0.0283, 0.69], ["La", 0.1231, 0.2319, 0.8615], ["O", 0.9919, 0.4546, 0.7074], ["O", 0.8523, 0.1365, 0.8419], ["O", 0.6897, 0.8504, 0.6466], ["O", 0.5185, 0.4281, 0.9089], ["La", 0.4778, 0.4836, 0.7414], ["O", 0.3992, 0.3348, 0.9699], ["O", 0.4823, 0.9919, 0.959], ["O", 0.8379, 0.1804, 0.958], ["Hf", 0.3383, 0.8256, 0.671], ["La", 0.7023, 0.522, 0.8746], ["La", 0.3468, 0.03, 0.7374], ["O", 0.1519, 0.35, 0.9618], ["La", 0.2412, 0.9828, 0.8647], ["O", 0.5951, 0.098, 0.7512], ["La", 0.0802, 0.908, 0.672], ["La", 0.8082, 0.8998, 0.8617], ["O", 0.6907, 0.2807, 0.6994], ["La", 0.4344, 0.2546, 0.8089], ["Hf", 0.8435, 0.3672, 0.9333]]}, "definitions": "The barrier for holes is the channel's valence edge less the insulator's, and that for electrons is the insulator's conduction edge less the channel's. By our own rule, the glass's valence edge passes over one filled level for every 20 anions, which in oxides usually puts it 0.2 to 0.7 eV under the highest, and with nitrogen can put it further. Its conduction edge passes over up to as many empty levels that are spread over fewer than ten atoms.", "run_times": ["r²SCAN and HSE06 on the channel's crystal (4 atoms): 11 s on 16 vCPUs (Intel Xeon).", "melt, quench and vibrations of the glass with PET-MAD, 6 runs (91 atoms): 1,328 to 1,493 s each on 4 vCPUs (AMD EPYC).", "r²SCAN relaxation of the glass in the DFT code, 6 runs (91 atoms): 168 to 348 s each on 16 vCPUs (AMD EPYC, Intel Xeon).", "levels of the glass in the DFT code, once with HSE06 and twice with dielectric-dependent PBE0, 6 runs (91 atoms): 283 to 843 s each on 16 vCPUs (AMD EPYC, Intel Xeon).", "melt and quench of the insulator on the channel with PET-MAD, 10 runs (268 atoms): 1,113 to 5,757 s each on 16 vCPUs (AMD EPYC).", "r²SCAN relaxation of the stack in the DFT code, 10 runs (358 atoms): 402 to 1,560 s each on 16 vCPUs (Intel Xeon)."]}